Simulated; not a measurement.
{"formula": "(NH4)2PuCl6", "space_group": "Fm-3m", "property": "band gap", "method": {"name": "HSE06, without phonons or spin–orbit coupling", "program": "dft", "known_error": "We have no test on such magnets, and in our tests on four magnetic dioxides of actinides HSE06 missed the measured gap by 0.3 eV on average."}, "notes": ["Whether the gap is direct is judged in the zone of the magnetic cell, which is twice as large as the crystal's primitive cell and folds its bands.", "Spin–orbit coupling, which is left out, splits a partly filled f shell, and may change this gap markedly.", "The remaining notes are on the crystal's structure and ground state.", "A partly filled 5f shell has several states in r²SCAN, and a calculation can end in one that is up to 0.1 eV per atom above the lowest, with another gap and another ranking of the magnetic orders.", "r²SCAN puts the filled 5f levels of plutonium too high and the empty ones too low, so the real gap may be much wider than r²SCAN's, as it was by 1.5 to 2 eV in our tests of three dioxides.", "r²SCAN+rVV10 can choose the wrong magnetic order, or give one to a crystal that really has none."], "caution": "The crystal's structure or ground state is in some doubt; see the notes after the results.", "values": {"band_gap_eV": 3.05, "gap_type": "indirect", "least_direct_gap_eV": 3.12, "band_gap_with_spin_orbit_eV": null}, "structure": {"cell": {"a": 10.142}, "sites": [["N", "8c", 0.25, 0.25, 0.25], ["H", "32f", 0.3084, 0.3084, 0.3084], ["Pu", "4a", 0, 0, 0], ["Cl", "24e", 0.2544, 0, 0]], "relaxed_in": "r²SCAN+rVV10", "starting_structure": "a calculated one, made by putting other elements into a structure from the Materials Project or the Crystallography Open Database and relaxing it with the learned potential PET-OMat"}, "ground_state": {"method": "r²SCAN+rVV10", "program": "dft", "energy_above_hull_meV_per_atom": 1, "band_gap_eV": 0.85, "band_gap_with_spin_orbit_eV": 1.05, "magnetic_order": "antiferromagnetic"}, "notes_on_the_results": {"notes": ["HSE06 with spin–orbit coupling isn't set up here for magnets. The change that the coupling makes in r²SCAN+rVV10 would leave a gap of 3.25 eV, but what it does to this partly filled shell there needn't hold in HSE06.", "The remaining notes are on the crystal's structure and ground state.", "The ground state's moments on plutonium are the spins alone, without the orbital moments that spin–orbit coupling brings. The real moments on plutonium, and their order, may be quite different, or they may vanish.", "In its magnetic order, a distortion strains the crystal by up to 0.7% and shifts atoms by up to 0.01 Å, which is averaged out in the structure that is given."]}, "run_times": {"this_property": ["HSE06 single point with band energies (34 atoms, 16 k-points, bands at 3 k-points, spin-polarised): 4.5 min on 16 vCPUs (Intel Xeon).", "HSE06 single point with band energies (34 atoms, 16 k-points, bands at 3 k-points, spin-polarised): 7.7 min on 32 vCPUs (AMD EPYC).", "PBEsol+U single point, 2 runs (34 atoms, 4 k-points, spin-polarised): 12 to 14 s each on 4 vCPUs (Intel Xeon).", "PBEsol+U search for the lowest filling of the orbitals (34 atoms, 4 k-points, spin-polarised, light settings): 38 s on 4 vCPUs (Intel Xeon).", "Together these used 5.4 vCPU-hours."]}}